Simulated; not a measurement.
{"formula": "Rb2KVS4", "space_group": "Pmmn", "property": "spin–orbit splittings at the band edges", "method": {"name": "r²SCAN with spin–orbit coupling", "program": "dft", "known_error": "In our tests on 11 semiconductors with no atom heavier than tellurium, r²SCAN's split-off energies were typically 5% under the measured ones (in Carrier and Wei, arXiv:cond-mat/0403409), while its gaps are usually too narrow, and its spin splittings have had only one test against measurement (Sakano et al., arXiv:1205.3005)."}, "notes": ["The bands, and so the gap, were made self-consistent with spin–orbit coupling, with no atom moved.", "The crystal has an inversion, which with time reversal keeps every level twofold, so no band's spins are split.", "The remaining notes are on the crystal's structure and ground state.", "The gap in r²SCAN+rVV10 is typically 20 to 30% too narrow, by our tests."], "structure": {"origin_choice": 2, "cell": {"a": 6.718, "b": 10.203, "c": 6.993}, "sites": [["Rb", "4e", 0.25, 0.0032, 0.1886], ["K", "2a", 0.25, 0.25, 0.6169], ["V", "2b", 0.25, 0.75, 0.8126], ["S", "4e", 0.25, 0.5727, 0.6455], ["S", "4f", 0.4971, 0.25, 0.0017]], "relaxed_in": "r²SCAN+rVV10", "starting_structure": "a calculated one from the Alexandria database"}, "values": {"r²SCAN_gap_without_the_coupling_eV": 1.6, "r²SCAN_gap_with_the_coupling_eV": 1.6, "valence_top_at": "Γ", "conduction_bottom_at": "Γ", "valence_spin_splitting_meV": 0, "valence_spin_splitting_coefficient_α_eV_Å": 0, "conduction_spin_splitting_meV": 0, "conduction_spin_splitting_coefficient_α_eV_Å": 0}, "ground_state": {"method": "r²SCAN+rVV10", "program": "dft", "energy_above_hull_meV_per_atom": 56, "magnetic_order": "none"}, "notes_on_the_results": {"notes": ["Without the coupling, the conduction edge at Γ has three levels within 297 meV. With it, the second pair of levels there lies 253 meV higher than the first, and the third 297 meV higher. The closest fit to one threefold level has a split-off energy of 4.3 meV. That doesn't count as a value, since unrelated levels can fit so small an energy by chance.", "Without the coupling, the valence edge isn't a threefold level that lies clear of the other bands, so it gets no split-off energy."]}, "run_times": {"this_property": ["r²SCAN single point, 2 runs (16 atoms): 24 s (24 k-points) and 32 s (90 k-points) on 4 vCPUs (Intel Xeon).", "r²SCAN single point with band energies (16 atoms, 24 k-points, bands at 44 k-points): 10 s on 16 vCPUs (Intel Xeon).", "r²SCAN single point with band energies (16 atoms, 24 k-points, bands at 4 k-points): 21 s on 4 vCPUs (Intel Xeon).", "r²SCAN+SOC single point with band energies (16 atoms, 24 k-points, with a search for the band edges over many further k-points): 16 s on 16 vCPUs (Intel Xeon).", "Together these used 12 vCPU-minutes."]}}